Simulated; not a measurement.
{"formula": "CoNiCuGa", "space_group": "F-43m", "property": "plasma frequency and Fermi velocity", "method": {"name": "r²SCAN", "program": "The DFT code and BoltzTraP2 26.3.1", "known_error": "In our tests on 28 metals, its plasma frequencies missed the measured ones by 13% in the median and were mostly too high, most of all in the magnets Fe and FeSn, at 1.7 and 2.6 times the measured."}, "notes": ["BoltzTraP2 interpolated the bands from 213 irreducible k-points. The sums over the Fermi surface are at 300 K, without spin–orbit coupling, averaged over magnetic domains. The plasma frequency is Drude's, unscreened. All electrons are taken to have one mean free path λ, which isn't calculated. Correlations that make electrons heavier are left out.", "These are the figures of the magnetic order that is given, and can change much with that order.", "The remaining notes are on the crystal's structure and ground state.", "r²SCAN puts the magnetic metals Cr, Fe and Co too low in energy beside many of their compounds, so one that has been made can seem unstable, most of all where that element is among its competing phases.", "r²SCAN can give a metal moments that are too large, or that the real one lacks, and can choose the wrong order."], "values": {"plasma_frequency_eV": 5.05, "rms_fermi_velocity_1e5_m_per_s": 5.36, "resistivity_times_mean_free_path_1e-16_ohm_m2": 10.6}, "structure": {"cell": {"a": 5.698}, "sites": [["Co", "4a", 0, 0, 0], ["Ni", "4b", 0.5, 0.5, 0.5], ["Cu", "4c", 0.25, 0.25, 0.25], ["Ga", "4d", 0.75, 0.75, 0.75]], "relaxed_in": "r²SCAN", "starting_structure": "a calculated one from the Alexandria database"}, "ground_state": {"method": "r²SCAN", "program": "dft", "energy_above_hull_meV_per_atom": 86, "magnetic_order": "antiferromagnetic"}, "notes_on_the_results": {"notes": ["On their own k-mesh, these sums have 0.39 states per eV and atom at the Fermi level."]}, "run_times": {"this_property": ["r²SCAN single point with band energies, 3 runs (8 atoms, 864 k-points, spin-polarised): from 37 s (bands at 213 k-points) to 81 s (bands at 320 k-points) on 16 vCPUs (Intel Xeon), summing to 2.7 min.", "BoltzTraP2, band interpolation and Boltzmann transport, 2 runs (8 atoms, 12 bands): 8 s (213 irreducible k-points) and 9 s (98 irreducible k-points) on 4 vCPUs (AMD EPYC).", "Together these used 44 vCPU-minutes."]}}